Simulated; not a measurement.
{"formula": "V6MnRu5", "space_group": "Immm", "property": "Mössbauer parameters", "of": {"nucleus": "99Ru"}, "method": {"name": "r²SCAN", "program": "dft", "known_error": "In our tests its isomer shifts missed 11 measured ones by 0.06 mm/s on average, of a range of 1.9."}, "notes": ["The parameters are for atoms at rest. Velocities are for the γ ray of 89.4 keV. The coupling is eQVzz, for the excited level's tabulated quadrupole moment Q of +231 mb (Stone, IAEA, INDC(NDS)-0833, 2021). A site's number counts its element's sites in the structure's order.", "The hyperfine field rests on the calculated magnetic order, leaves out its orbital and dipolar parts, which can be as large, and isn't given as a value. In our tests on two oxides, with parallel spins, it was 0.9 and 2.9 times the measured one.", "The isomer shift is against Ru metal, from the density at the nucleus by a straight line that is fitted to the measured shifts of 11 sites. Four of those are complex ions, which we calculated in salts of our own choice. We haven't compared this nucleus's calculated couplings with measured ones.", "The gradients are those of the magnetic state, whose order, uneven filling of the orbitals or slight distortion can give a site a gradient or an asymmetry that the structure's symmetry forbids.", "The remaining notes are on the crystal's structure and ground state.", "r²SCAN can give a metal moments that are too large, or that the real one lacks, and can choose the wrong order."], "structure": {"cell": {"a": 4.211, "b": 5.983, "c": 12.688}, "sites": [["V", "4g", 0, 0.2439, 0], ["V", "8l", 0, 0.2539, 0.3375], ["Mn", "2b", 0, 0.5, 0.5], ["Ru", "2c", 0.5, 0.5, 0], ["Ru", "4i", 0, 0, 0.1694], ["Ru", "4j", 0.5, 0, 0.3317]], "relaxed_in": "r²SCAN", "starting_structure": "a calculated one from the Alexandria database"}, "values": {"sites": {"Ru1": {"isomer_shift_mm_per_s": 0.14, "quadrupole_coupling_mm_per_s": 0.0, "Vzz_1e21_V_per_m2": 0.064, "asymmetry": 0.01, "Vzz_axis": "along c", "contact_hyperfine_field_T": null}, "Ru2": {"isomer_shift_mm_per_s": 0.11, "quadrupole_coupling_mm_per_s": -0.06, "Vzz_1e21_V_per_m2": -0.72, "asymmetry": 0.27, "Vzz_axis": "along c", "contact_hyperfine_field_T": null}, "Ru3": {"isomer_shift_mm_per_s": 0.04, "quadrupole_coupling_mm_per_s": 0.03, "contact_hyperfine_field_T": null}}, "mean_isomer_shift_mm_per_s": 0.09}, "ground_state": {"method": "r²SCAN", "program": "dft", "energy_above_hull_meV_per_atom": 59, "magnetic_order": "ferrimagnetic"}, "notes_on_the_results": {"notes": ["At Ru1 the calculation gives a contact hyperfine field of −2.1 T, counted as positive along the crystal's net spin moment.", "At Ru2, a coarser mesh of k-points changes the quadrupole coupling by 0.01 mm/s.", "At Ru2 the calculation gives a contact hyperfine field of −0.8 T, counted as positive along the crystal's net spin moment.", "At Ru3, a coarser mesh of k-points changes the quadrupole coupling by 0.01 mm/s.", "So its gradient, in 10²¹ V/m², isn't given as a value: Vzz = +0.32 along b and η = 0.72.", "At Ru3 the calculation gives a contact hyperfine field of −5.1 T, counted as positive along the crystal's net spin moment.", "By Löwdin's projections, Ru1's d orbitals hold 7.36 electrons, and dxy + dx²−y² − (dxz + dyz)/2 − dz² is +0.02, with z along the axis of Vzz; Ru2's d orbitals hold 7.36 electrons, and dxy + dx²−y² − (dxz + dyz)/2 − dz² is −0.02, with z along the axis of Vzz; Ru3's d orbitals hold 7.38 electrons, and dxy + dx²−y² − (dxz + dyz)/2 − dz² is +0.01, with z along the axis of Vzz. These counts move charge from anions to cations, so they compare only between sites with like neighbours, and to about 0.03 electron. A positive imbalance makes Vzz more positive, but uneven p orbitals, which aren't counted, often outweigh it."]}, "run_times": {"this_property": ["r²SCAN single point with electric field gradients, 2 runs (12 atoms, spin-polarised): 42 s (540 k-points) and 76 s (1,125 k-points) on 16 vCPUs (AMD EPYC).", "r²SCAN single point (12 atoms, 540 k-points, spin-polarised): 52 s on 16 vCPUs (AMD EPYC).", "Together these used 45 vCPU-minutes."]}}